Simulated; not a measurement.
{"material": "GaN with Sc on 16.7% of the cation sites, with the dopants in quasi-random arrangement 4, stress-free", "series": ["GaN with 8 Sc on cation sites, in a cell of 48 formula units, stress-free: the dopants' arrangement changes", "GaN with n Sc on cation sites, in a cell of 48 formula units, with the dopants in quasi-random arrangement 4, stress-free: the number n changes"], "method": "Plane-wave PAW DFT in our DFT code, with static nuclei, in a neutral periodic cell of 48 formula units, Ga40Sc8N48. Structures were searched with the learned potential PET-MAD, which also proposed the steps, and relaxed on r²SCAN+rVV10's forces at the k-point (¼, ¼, ¼). Values in r²SCAN, PBEsol and LDA are each relaxed again in that functional, on its own lattice, and HSE06's are single points on the r²SCAN+rVV10 structures. Energies, gaps and charges are taken on four k-points that include Γ, after a search for lower electronic states, which also tries spin in the main method, and in the others if the gap is narrow. A gap is between the last filled and the first empty level there, a defect's included. The smooth cutoff is centred at 570 eV, or 510 eV in HSE06. The cell's size and c/a are free, and it keeps its hexagonal or cubic shape. The cations are in one fixed quasi-random arrangement. Coordinations are Hoppe's effective ones, with their weighted bond lengths. The layered structure is the wurtzite's own cell, relaxed with each column's mean buckling held at zero, so it needn't be a minimum. Rock salt and zinc blende have a quasi-random arrangement of their own. Two cells' levels are lined up by the mean electrostatic potential at their N atoms. There is no vibrational, surface or interface energy.", "known_errors": ["The checks against measurements give mean differences, for r²SCAN+rVV10 unless another method is named. Our marks were set beforehand. A value's is in brackets, and changes between compositions or stresses have to be within 50% of their size, with 80% going the right way.", "The lattice constant a, against AlScN and GaScN films: 0.8% off on 13 values (mark 1%); the changes are 31% off; 9 of 9 go the right way. This met our marks.", "The ratio c/a, against AlScN, AlBN, GaScN and ZnMgO films: 0.9% off on 20 values (mark 1.5%); the changes are 33% off; 12 of 12 go the right way. This met our marks.", "The HSE06 gap, against AlScN, AlBN, AlYN and ZnMgO films: 12% off on 13 values (mark 10%); the changes are 39% off; 7 of 8 go the right way. This missed our marks.", "The dopant's share past which rock salt is lower than wurtzite, against where it first appears in films: 33% off on 4 values (mark 25%). This missed our marks. It's 49% against 35 to 40% in AlScN, 37% against 58% in ZnMgO, and 19% against 30% in AlCrN.", "Other dopants weren't checked, nor the effects of vacancies or strain.", "VASP's r²SCAN+rVV10 differs by 1% on 7 energies (of 339 meV per formula unit on average).", "In undoped crystals, on 33 energies (of 350 meV per formula unit on average), the differences from the RPA are 3% for r²SCAN+rVV10, 5% for r²SCAN, 9% for PBEsol, 6% for LDA and 4% for HSE06.", "A doped cell's stress-free phases are searched twice, the second time harder. So a lower form may remain.", "Another quasi-random arrangement of the dopants changed 36 energies between phases by 5% on average, and 27 meV per formula unit at most."], "energy_over_the_wurtzite_phase_meV_per_formula_unit": {"layered hexagonal (held flat)": {"r²SCAN+rVV10": 334.1, "r²SCAN": 343.2, "PBEsol": 314.4, "LDA": 322.7, "HSE06": 339.9, "methods_agree_on_the_sign": "yes"}, "rock salt": {"r²SCAN+rVV10": 596.4, "r²SCAN": 652.7, "PBEsol": 568.8, "LDA": 572.4, "HSE06": 661.8, "methods_agree_on_the_sign": "yes"}, "zinc blende": {"r²SCAN+rVV10": 33.3, "r²SCAN": 33.5, "PBEsol": 30.0, "LDA": 29.5, "HSE06": 38.6, "methods_agree_on_the_sign": "yes"}}, "lowest_of_these": {"r²SCAN+rVV10": "wurtzite", "r²SCAN": "wurtzite", "PBEsol": "wurtzite", "LDA": "wurtzite", "HSE06": "wurtzite"}, "changes": {"from": "GaN with Sc on 16.7% of the cation sites, stress-free", "the wurtzite phase's own energy, in meV per formula unit": {"r²SCAN+rVV10": 2.5, "r²SCAN": 2.5, "PBEsol": 1.7, "LDA": 1.7, "HSE06": 2.5, "methods_agree_on_the_sign": "too close to tell"}, "the layered hexagonal (held flat) phase's energy over the wurtzite phase's, in meV per formula unit": {"r²SCAN+rVV10": -1.8, "r²SCAN": -2.1, "PBEsol": -0.9, "LDA": -0.8, "HSE06": -2.1, "methods_agree_on_the_sign": "too close to tell"}, "the rock salt phase's energy over the wurtzite phase's, in meV per formula unit": {"r²SCAN+rVV10": -3.4, "r²SCAN": -3.4, "PBEsol": -2.7, "LDA": -2.9, "HSE06": -3.3, "methods_agree_on_the_sign": "yes"}, "the zinc blende phase's energy over the wurtzite phase's, in meV per formula unit": {"r²SCAN+rVV10": -1.0, "r²SCAN": -0.9, "PBEsol": -0.2, "LDA": -0.1, "HSE06": -0.9, "methods_agree_on_the_sign": "too close to tell"}, "the wurtzite phase's gap, in eV": {"r²SCAN+rVV10": -0.02, "r²SCAN": -0.03, "PBEsol": -0.03, "LDA": -0.03, "HSE06": -0.03, "methods_agree_on_the_sign": "too close to tell"}, "the wurtzite phase's last filled and first empty levels, in eV": {"HSE06": [0.01, -0.02]}}, "phases": {"wurtzite": {"search": "PET-MAD relaxed 51 starts, of which 51 kept this phase, and r²SCAN+rVV10 refined 2.", "r²SCAN+rVV10": {"a_A": 3.235, "c_A": 5.196, "c_over_a": 1.606, "mean_u": 0.3804, "least_and_most_buckling_of_a_column_A": [0.57, 0.65], "volume_per_cation_site_A3": 23.55, "by_element": {"Ga": {"coordination": 4.0, "bond_A": 1.953, "bader_charge_e": 1.65}, "Sc": {"coordination": 4.0, "bond_A": 2.065, "bader_charge_e": 1.89}, "N": {"coordination": 3.9, "bond_A": 1.967, "bader_charge_e": -1.69}}}, "r²SCAN": {"a_A": 3.242, "c_A": 5.208}, "PBEsol": {"a_A": 3.238, "c_A": 5.203}, "LDA": {"a_A": 3.208, "c_A": 5.157}, "gap_eV": {"r²SCAN+rVV10": 2.69, "r²SCAN": 2.68, "PBEsol": 2.23, "LDA": 2.46, "HSE06": 3.53}}, "layered hexagonal (held flat)": {"r²SCAN+rVV10": {"a_A": 3.376, "c_A": 4.614, "c_over_a": 1.367, "mean_u": 0.5, "least_and_most_buckling_of_a_column_A": [0.0, 0.0], "volume_per_cation_site_A3": 22.77, "by_element": {"Ga": {"coordination": 3.8, "bond_A": 1.966, "bader_charge_e": 1.69}, "Sc": {"coordination": 4.6, "bond_A": 2.113, "bader_charge_e": 1.9}, "N": {"coordination": 3.8, "bond_A": 1.988, "bader_charge_e": -1.73}}}, "r²SCAN": {"a_A": 3.377, "c_A": 4.651}, "PBEsol": {"a_A": 3.38, "c_A": 4.619}, "LDA": {"a_A": 3.351, "c_A": 4.569}, "gap_eV": {"r²SCAN+rVV10": 2.0, "r²SCAN": 1.97, "PBEsol": 1.53, "LDA": 1.77, "HSE06": 2.79}, "last_filled_and_first_empty_levels'_shifts_from_the_wurtzite_phase_eV": {"HSE06": [0.75, 0.0]}}, "rock salt": {"search": "PET-MAD relaxed 51 starts, of which 51 kept this phase, and r²SCAN+rVV10 refined 2.", "r²SCAN+rVV10": {"a_A": 4.263, "volume_per_cation_site_A3": 19.37, "by_element": {"Ga": {"coordination": 5.9, "bond_A": 2.117, "bader_charge_e": 1.73}, "Sc": {"coordination": 6.0, "bond_A": 2.188, "bader_charge_e": 1.93}, "N": {"coordination": 5.9, "bond_A": 2.127, "bader_charge_e": -1.76}}}, "r²SCAN": {"a_A": 4.272}, "PBEsol": {"a_A": 4.269}, "LDA": {"a_A": 4.231}, "gap_eV": {"r²SCAN+rVV10": 1.76, "r²SCAN": 1.73, "PBEsol": 1.19, "LDA": 1.24, "HSE06": 2.48}, "last_filled_and_first_empty_levels'_shifts_from_the_wurtzite_phase_eV": {"HSE06": [0.48, -0.57]}}, "zinc blende": {"search": "PET-MAD relaxed 51 starts, of which 51 kept this phase, and r²SCAN+rVV10 refined 2.", "r²SCAN+rVV10": {"a_A": 4.552, "volume_per_cation_site_A3": 23.58, "by_element": {"Ga": {"coordination": 4.0, "bond_A": 1.953, "bader_charge_e": 1.64}, "Sc": {"coordination": 4.0, "bond_A": 2.064, "bader_charge_e": 1.88}, "N": {"coordination": 3.9, "bond_A": 1.967, "bader_charge_e": -1.68}}}, "r²SCAN": {"a_A": 4.562}, "PBEsol": {"a_A": 4.557}, "LDA": {"a_A": 4.515}, "gap_eV": {"r²SCAN+rVV10": 2.6, "r²SCAN": 2.59, "PBEsol": 2.15, "LDA": 2.37, "HSE06": 3.44}, "last_filled_and_first_empty_levels'_shifts_from_the_wurtzite_phase_eV": {"HSE06": [-0.06, -0.16]}}}, "r²SCAN+rVV10_structure_of_the_wurtzite_phase": {"cell_A": [[9.705, 0.0, 0.0], [0.0, 11.207, 0.0], [0.0, 0.0, 10.393]], "fractional_positions": {"Ga": "0.9966 0.9993 0.0008; 0.1602 0.2510 0.0027; 0.0006 0.1651 0.2493; 0.1647 0.4200 0.2513; 0.9995 0.9970 0.5003; 0.9998 0.1658 0.7520; 0.1626 0.4160 0.7508; 0.9961 0.4998 0.0005; 0.1619 0.7510 0.0008; 0.0036 0.6678 0.2509; 0.1640 0.9176 0.2521; 0.9998 0.5035 0.5008; 0.1660 0.7504 0.4997; 0.0006 0.6659 0.7505; 0.1613 0.9144 0.7485; 0.3307 0.1676 0.2520; 0.4959 0.4160 0.2542; 0.3334 0.9965 0.5045; 0.5012 0.2522 0.5041; 0.3293 0.1686 0.7485; 0.5014 0.4203 0.7468; 0.5015 0.7485 0.9968; 0.3294 0.6654 0.2531; 0.3318 0.5034 0.5019; 0.4998 0.7468 0.5046; 0.3314 0.6701 0.7487; 0.5030 0.9150 0.7532; 0.6749 0.9962 0.0006; 0.8396 0.2514 0.9984; 0.8386 0.4163 0.2508; 0.8332 0.2529 0.5027; 0.6703 0.1661 0.7533; 0.8340 0.4172 0.7501; 0.6710 0.4990 0.9993; 0.8383 0.7498 0.9987; 0.8417 0.9136 0.2500; 0.6679 0.4996 0.5017; 0.8357 0.7470 0.5029; 0.6685 0.6657 0.7519; 0.8349 0.9155 0.7528", "Sc": "0.1650 0.2497 0.4936; 0.3265 0.9988 0.9903; 0.5000 0.2537 0.9915; 0.3300 0.5053 0.9962; 0.4946 0.9137 0.2455; 0.6704 0.1723 0.2449; 0.6691 0.9997 0.4998; 0.6697 0.6620 0.2459", "N": "0.0016 0.0007 0.1889; 0.1650 0.2525 0.1950; 0.9884 0.1603 0.4368; 0.1657 0.4268 0.4386; 0.9983 0.0005 0.6886; 0.1636 0.2505 0.6922; 0.9999 0.1641 0.9400; 0.1548 0.4134 0.9383; 0.0003 0.5032 0.1892; 0.1672 0.7513 0.1906; 0.0007 0.6671 0.4395; 0.1666 0.9170 0.4415; 0.9990 0.5008 0.6889; 0.1647 0.7497 0.6871; 0.0007 0.6637 0.9385; 0.1508 0.9108 0.9346; 0.3213 0.0056 0.1888; 0.4886 0.2541 0.1903; 0.3435 0.1606 0.4414; 0.4982 0.4188 0.4442; 0.3325 0.9985 0.6963; 0.5006 0.2503 0.6953; 0.3214 0.1734 0.9342; 0.5074 0.4272 0.9319; 0.3313 0.5005 0.1966; 0.4914 0.7405 0.1831; 0.3330 0.6679 0.4420; 0.4933 0.9099 0.4453; 0.3308 0.5012 0.6924; 0.5014 0.7487 0.6931; 0.3302 0.6802 0.9346; 0.5107 0.9138 0.9421; 0.6769 0.9946 0.1904; 0.8479 0.2561 0.1846; 0.6670 0.1770 0.4440; 0.8355 0.4185 0.4401; 0.6682 0.9997 0.6988; 0.8347 0.2508 0.6916; 0.6783 0.1617 0.9427; 0.8339 0.4164 0.9377; 0.6674 0.4856 0.1875; 0.8451 0.7519 0.1854; 0.6673 0.6657 0.4465; 0.8426 0.9083 0.4374; 0.6689 0.5003 0.6893; 0.8344 0.7495 0.6918; 0.6709 0.6660 0.9424; 0.8363 0.9137 0.9396"}}, "run_times": ["one phase's search with PET-MAD, and its r²SCAN+rVV10 relaxations in our DFT code, 6 runs (96 atoms): 103 to 318 s each on 8 vCPUs (AMD EPYC, Intel Xeon).", "one route's r²SCAN+rVV10 relaxations and elastic bands in our DFT code, with starts and steps from PET-MAD (96 atoms): 1,708 s on 8 vCPUs (Intel Xeon).", "r²SCAN+rVV10 single points in our DFT code, with a search for lower electronic states and Bader charges (96 atoms): 2,230 s on 8 vCPUs (Intel Xeon).", "the phases, bands and saddle relaxed again in r²SCAN, in our DFT code, with steps from PET-MAD (96 atoms): 575 s on 8 vCPUs (AMD EPYC).", "r²SCAN single points in our DFT code, with a search for lower electronic states (96 atoms): 455 s on 8 vCPUs (Intel Xeon).", "the phases, bands and saddle relaxed again in PBEsol, in our DFT code, with steps from PET-MAD (96 atoms): 806 s on 8 vCPUs (Intel Xeon).", "PBEsol single points in our DFT code, with a search for lower electronic states (96 atoms): 99 s on 8 vCPUs (Intel Xeon).", "the phases, bands and saddle relaxed again in LDA, in our DFT code, with steps from PET-MAD (96 atoms): 928 s on 8 vCPUs (Intel Xeon).", "LDA single points in our DFT code, with a search for lower electronic states (96 atoms): 142 s on 8 vCPUs (Intel Xeon).", "HSE06 single points in our DFT code, with a search for lower electronic states (96 atoms): 3,238 s on 16 vCPUs (Intel Xeon)."]}